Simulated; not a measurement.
{"formula": "Sn2AsSe4", "space_group": "Cc", "property": "orbital make-up of the electronic states", "method": {"name": "r²SCAN+rVV10, with Löwdin's projections of the states", "program": "our DFT code", "known_error": "In our tests on 61 crystals, our DFT code and VASP agreed within 0.05 eV on a centre and 1 point on a share nine times in ten, but another choice of orbitals often changes a share by 10 to 60% of itself, and typically moves a centre by 0.1 eV, or by 0.3 for an early metal's d and 0.7 for a metal's p."}, "notes": ["Our DFT code projects the states on free atoms' orbitals, made orthogonal by Löwdin's method, and our own script averages over energy, so counts and shares are approximate.", "A shell's centre is the mean energy of the middle 80% of its filled states, over all its element's atoms, and its marks are the means around their 10% and 90% points. Its count includes its share of the bonds, so a formally empty shell has one too.", "Energies are from the Fermi level, and states are counted down to −17 eV. A shell may have gaps between its marks, so its centre is a mean and needn't be a level. Weight in a distant band can pull a mark far out, and the centre too.", "Densities of states are of both spins, and are converged to about 5%, except beside narrow peaks and in dips. Those at the Fermi level are averaged over about 0.1 eV, so beside a steep edge they take in its tail.", "The rest of the states lies in shells that aren't named, such as most elements' outer s, or in no orbital, as between the atoms.", "These states are calculated without spin–orbit coupling, which would split Se 4p and Sn 5p."], "structure": {"cell": {"a": 8.216, "b": 13.845, "c": 7.76, "beta": 120.36}, "sites": [["Sn", "4a", 0, 0.1104, 0], ["Sn", "4a", 0.0166, 0.3619, 0.485], ["As", "4a", 0.4732, 0.1184, 0.4592], ["Se", "4a", 0.1632, 0.4818, 0.8418], ["Se", "4a", 0.2114, 0.0047, 0.3455], ["Se", "4a", 0.3414, 0.2293, 0.1655], ["Se", "4a", 0.3384, 0.2532, 0.6487]], "relaxed_in": "r²SCAN+rVV10", "starting_structure": "a calculated one from the Alexandria database"}, "values": {"filled_shells": {"Sn 5s": {"electrons_per_atom": 1.7, "centre_eV": -6.34, "lower_mark_eV": -10.3, "upper_mark_eV": -0.8}, "Sn 5p": {"electrons_per_atom": 1.8, "centre_eV": null, "lower_mark_eV": null, "upper_mark_eV": -1.8}, "As 4s": {"electrons_per_atom": 1.9, "centre_eV": -10.87, "lower_mark_eV": -15.1, "upper_mark_eV": -3.1}, "As 4p": {"electrons_per_atom": 2.8, "centre_eV": null, "lower_mark_eV": null, "upper_mark_eV": -1.9}, "Se 4p": {"electrons_per_atom": 4.4, "centre_eV": -3.07, "lower_mark_eV": -6.5, "upper_mark_eV": -1.0}}, "states_at_the_fermi_level_per_eV_per_atom": 0.12, "mean_states_per_eV_per_atom_in_ranges_from_the_fermi_level": {"−1.5 to 0 eV": 0.42, "−0.3 to 0 eV": 0.17, "0 to 0.3 eV": 0.2, "0 to 1.5 eV": 0.26}, "shares_at_the_fermi_level_percent": {"Se 4p": 57, "Sn 5s": 24, "Sn 5p": 9, "As 4p": 3, "As 4s": 2, "the rest": 6}, "states_at_the_fermi_level_per_eV_per_atom_of_its_element": {"Sn 5s": 0.1, "Sn 5p": 0.037, "As 4s": 0.014, "As 4p": 0.027, "Se 4p": 0.12}}, "ground_state": {"method": "r²SCAN+rVV10", "program": "our DFT code", "energy_above_hull_meV_per_atom": 129, "magnetic_order": "none"}, "notes_on_the_results": {"notes": ["Part of Sn 5p lies far down, among the s bands, which pull its lower mark down to −13.7 eV, and can pull its centre too, which comes out at −4.93 eV, so neither is given as a value.", "Part of As 4p lies far down, among the s bands, which pull its lower mark down to −11.3 eV, and can pull its centre too, which comes out at −4.71 eV, so neither is given as a value.", "Within 1.5 eV of the Fermi level the density of states, per eV and atom and averaged over about 0.1 eV, is highest (0.67) at the lower end of that range. Within 1.5 eV of the Fermi level it is lowest (0.011) at +0.80 eV."]}, "run_times": {"this_property": ["Our DFT code, r²SCAN+rVV10 single point with density of states (14 atoms, 6×6×6 k-mesh, 11×11×11 k-mesh for the density of states): 3.2 min on 16 vCPUs (AMD EPYC)."]}}